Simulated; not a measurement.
{"formula": "C10H32CoN6O16S2", "space_group": "P-1", "property": "electric field gradients and quadrupole couplings", "method": {"name": "r²SCAN+U+rVV10 (U = 2.3 eV on Co)", "program": "dft", "known_error": "In our tests on 74 crystals, none a known magnet or with a U, 83 quadrupole couplings lay typically 10% from the measured ones, but small ones can be far off, and in four salts with nearly degenerate d orbitals Fe's Mössbauer splittings were mostly 1.6 to 3 times too large."}, "notes": ["The gradients are for atoms at rest. Vzz is the tensor's principal value of largest size. A coupling is the size of eQVzz/h, for the isotope's tabulated quadrupole moment Q (Stone, IAEA, INDC(NDS)-0833, 2021). A site's number counts its element's sites in the structure's order.", "The gradients are those of the magnetic state, whose order, uneven filling of the orbitals or slight distortion can give a site a gradient or an asymmetry that the structure's symmetry forbids. Where it makes a site's atoms differ, the largest is given. An NQR line leaves out the hyperfine field of that order, which would split it.", "Our tests had no ²H, and no ¹⁴N in a molecule. Where water or a CH₃, NH₃ or NH₄ group turns, a measured coupling is an average, and can be far smaller.", "The remaining notes are on the crystal's structure and ground state.", "In our tests on oxides, the gap in r²SCAN with a U missed measured ones by 0.5 eV on average, and was about as often too wide as too narrow.", "r²SCAN+U+rVV10 can choose the wrong magnetic order, or give one to a crystal that really has none."], "caution": "Some of these results are doubtful; see the notes after them.", "values": {"sites": {"N1": {"Vzz_1e21_V_per_m2": -4.06, "asymmetry": 0.82, "isotope": "14N", "quadrupole_coupling_size_MHz": 2.01, "highest_NQR_line_MHz": 1.92}, "N2": {"Vzz_1e21_V_per_m2": -6.3, "asymmetry": 0.57, "isotope": "14N", "quadrupole_coupling_size_MHz": 3.11, "highest_NQR_line_MHz": 2.78}, "N3": {"Vzz_1e21_V_per_m2": -7.99, "asymmetry": 0.24, "isotope": "14N", "quadrupole_coupling_size_MHz": 3.95, "highest_NQR_line_MHz": 3.19}, "H1": {"Vzz_1e21_V_per_m2": 3.43, "asymmetry": 0.14, "isotope": "2H", "quadrupole_coupling_size_MHz": 0.237, "highest_NQR_line_MHz": 0.186}, "H2": {"Vzz_1e21_V_per_m2": 2.82, "asymmetry": 0.23, "isotope": "2H", "quadrupole_coupling_size_MHz": 0.195, "highest_NQR_line_MHz": 0.157}, "H3": {"Vzz_1e21_V_per_m2": 3.45, "asymmetry": 0.12, "isotope": "2H", "quadrupole_coupling_size_MHz": 0.238, "highest_NQR_line_MHz": 0.186}, "H4": {"Vzz_1e21_V_per_m2": 3.28, "asymmetry": 0.11, "isotope": "2H", "quadrupole_coupling_size_MHz": 0.227, "highest_NQR_line_MHz": 0.176}, "H5": {"Vzz_1e21_V_per_m2": 2.84, "asymmetry": 0.07, "isotope": "2H", "quadrupole_coupling_size_MHz": 0.196, "highest_NQR_line_MHz": 0.151}, "H6": {"Vzz_1e21_V_per_m2": 2.29, "asymmetry": 0.24, "isotope": "2H", "quadrupole_coupling_size_MHz": 0.158, "highest_NQR_line_MHz": 0.128}, "H7": {"Vzz_1e21_V_per_m2": 3.38, "asymmetry": 0.13, "isotope": "2H", "quadrupole_coupling_size_MHz": 0.234, "highest_NQR_line_MHz": 0.183}, "H8": {"Vzz_1e21_V_per_m2": 2.82, "asymmetry": 0.05, "isotope": "2H", "quadrupole_coupling_size_MHz": 0.195, "highest_NQR_line_MHz": 0.148}, "H9": {"Vzz_1e21_V_per_m2": 3.04, "asymmetry": 0.18, "isotope": "2H", "quadrupole_coupling_size_MHz": 0.21, "highest_NQR_line_MHz": 0.167}, "H10": {"Vzz_1e21_V_per_m2": 3.51, "asymmetry": 0.13, "isotope": "2H", "quadrupole_coupling_size_MHz": 0.243, "highest_NQR_line_MHz": 0.19}, "H11": {"Vzz_1e21_V_per_m2": 2.71, "asymmetry": 0.08, "isotope": "2H", "quadrupole_coupling_size_MHz": 0.187, "highest_NQR_line_MHz": 0.144}, "H12": {"Vzz_1e21_V_per_m2": 2.69, "asymmetry": 0.03, "isotope": "2H", "quadrupole_coupling_size_MHz": 0.186, "highest_NQR_line_MHz": 0.141}, "H13": {"Vzz_1e21_V_per_m2": 3.57, "asymmetry": 0.14, "isotope": "2H", "quadrupole_coupling_size_MHz": 0.247, "highest_NQR_line_MHz": 0.194}, "H14": {"Vzz_1e21_V_per_m2": 3.54, "asymmetry": 0.12, "isotope": "2H", "quadrupole_coupling_size_MHz": 0.245, "highest_NQR_line_MHz": 0.191}, "H15": {"Vzz_1e21_V_per_m2": 3.23, "asymmetry": 0.15, "isotope": "2H", "quadrupole_coupling_size_MHz": 0.223, "highest_NQR_line_MHz": 0.176}, "H16": {"Vzz_1e21_V_per_m2": 2.7, "asymmetry": 0.04, "isotope": "2H", "quadrupole_coupling_size_MHz": 0.187, "highest_NQR_line_MHz": 0.142}, "Co": {"Vzz_1e21_V_per_m2": 10.3, "asymmetry": 0.56, "Vzz_axis": "at 60° to its shortest bond (to O)", "isotope": "59Co", "quadrupole_coupling_size_MHz": 105, "highest_NQR_line_MHz": 21.7}, "C1": {"Vzz_1e21_V_per_m2": 1.85, "asymmetry": 0.26}, "C2": {"Vzz_1e21_V_per_m2": 2.27, "asymmetry": 0.9}, "C3": {"Vzz_1e21_V_per_m2": 4.73, "asymmetry": 0.42}, "C4": {"Vzz_1e21_V_per_m2": -3.92, "asymmetry": 0.93}, "C5": {"Vzz_1e21_V_per_m2": 1.09, "asymmetry": 0.4}, "O1": {"Vzz_1e21_V_per_m2": -12.4, "asymmetry": 0.77, "isotope": "17O", "quadrupole_coupling_size_MHz": 7.69, "highest_NQR_line_MHz": 2.12}, "O2": {"Vzz_1e21_V_per_m2": 13.5, "asymmetry": 0.13, "isotope": "17O", "quadrupole_coupling_size_MHz": 8.38, "highest_NQR_line_MHz": 2.51}, "O3": {"Vzz_1e21_V_per_m2": -13.1, "asymmetry": 0.74, "isotope": "17O", "quadrupole_coupling_size_MHz": 8.08, "highest_NQR_line_MHz": 2.23}, "O4": {"Vzz_1e21_V_per_m2": -14.9, "asymmetry": 0.61, "isotope": "17O", "quadrupole_coupling_size_MHz": 9.2, "highest_NQR_line_MHz": 2.6}, "O5": {"Vzz_1e21_V_per_m2": 13.3, "asymmetry": 0.04, "isotope": "17O", "quadrupole_coupling_size_MHz": 8.21, "highest_NQR_line_MHz": 2.46}, "O6": {"Vzz_1e21_V_per_m2": -13.3, "asymmetry": 0.78, "isotope": "17O", "quadrupole_coupling_size_MHz": 8.21, "highest_NQR_line_MHz": 2.25}, "O7": {"Vzz_1e21_V_per_m2": 13.5, "asymmetry": 0.16, "isotope": "17O", "quadrupole_coupling_size_MHz": 8.35, "highest_NQR_line_MHz": 2.49}, "O8": {"Vzz_1e21_V_per_m2": 13.2, "asymmetry": 0.11, "isotope": "17O", "quadrupole_coupling_size_MHz": 8.18, "highest_NQR_line_MHz": 2.45}, "S": {"Vzz_1e21_V_per_m2": -0.46, "asymmetry": 0.43, "isotope": "33S", "quadrupole_coupling_size_MHz": 0.776, "highest_NQR_line_MHz": 0.4}}}, "structure": {"cell": {"a": 6.376, "b": 7.64, "c": 12.722, "alpha": 81.19, "beta": 80.66, "gamma": 73.54}, "sites": [["N", "2i", 0.1336, 0.6968, 0.5309], ["N", "2i", 0.1505, 0.4046, 0.3651], ["N", "2i", 0.2259, 0.2066, 0.5185], ["H", "2i", 0.0409, 0.6995, 0.1365], ["H", "2i", 0.0427, 0.4785, 0.3126], ["H", "2i", 0.1097, 0.7289, 0.8792], ["H", "2i", 0.1462, 0.2247, 0.0968], ["H", "2i", 0.1278, 0.9743, 0.3011], ["H", "2i", 0.2414, 0.6218, 0.5853], ["H", "2i", 0.258, 0.7618, 0.1342], ["H", "2i", 0.2514, 0.8978, 0.7331], ["H", "2i", 0.3083, 0.4163, 0.3544], ["H", "2i", 0.3466, 0.4063, -0.0099], ["H", "2i", 0.3853, 0.7846, 0.4347], ["H", "2i", 0.3962, 0.0694, 0.7061], ["H", "2i", 0.385, 0.0879, 0.8892], ["H", "2i", 0.4326, 0.3846, 0.0997], ["H", "2i", 0.4388, 0.8821, 0.9435], ["H", "2i", 0.453, 0.9013, 0.6176], ["Co", "1a", 0, 0, 0], ["C", "2i", 0.0704, 0.8957, 0.3725], ["C", "2i", 0.083, 0.3049, 0.4514], ["C", "2i", 0.1532, 0.1044, 0.6034], ["C", "2i", 0.2109, 0.7936, 0.4431], ["C", "2i", 0.3215, 0.9849, 0.6698], ["O", "2i", 0.0225, 0.168, 0.1139], ["O", "2i", 0.14, 0.3978, 0.7759], ["O", "2i", 0.1463, 0.7582, 0.0905], ["O", "2i", 0.3204, 0.996, 0.934], ["O", "2i", 0.3522, 0.5438, 0.8593], ["O", "2i", 0.3619, 0.3258, 0.0577], ["O", "2i", 0.4316, 0.5123, 0.6686], ["O", "2i", 0.481, 0.7562, 0.1998], ["S", "2i", 0.3609, 0.424, 0.7756]], "relaxed_in": "r²SCAN+U+rVV10 (U = 2.3 eV on Co)", "starting_structure": "a measured one from the Crystallography Open Database"}, "ground_state": {"method": "r²SCAN+U+rVV10", "program": "dft", "energy_above_hull_meV_per_atom": 99, "magnetic_order": "ferromagnetic", "kind_of_order_is_decided_in_this_method": false}, "notes_on_the_results": {"notes": ["By Löwdin's projections, Co's d orbitals hold 7.21 electrons, and dxy + dx²−y² − (dxz + dyz)/2 − dz² is +0.37, with z along the axis of Vzz. These counts move charge from anions to cations, so they compare only between sites with like neighbours, and to about 0.03 electron. A positive imbalance makes Vzz more positive, but uneven p orbitals, which aren't counted, often outweigh it.", "Where the asymmetry is near 1, Vzz's sign and axis say little.", "The remaining notes are on the crystal's structure and ground state.", "The magnetic order is undecided, since the lowest states are too close to rank with confidence.", "The electrons with a U may settle in several states, and this is the lowest that a search found in this cell."]}, "run_times": {"this_property": ["r²SCAN+U+rVV10 single point with electric field gradients (67 atoms, 80 k-points, spin-polarised): 78 s on 16 vCPUs (AMD EPYC).", "r²SCAN+U+rVV10 single point (67 atoms, 80 k-points, spin-polarised): 3.2 min on 16 vCPUs (Intel Xeon).", "Together these used 73 vCPU-minutes."]}}